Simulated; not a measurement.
{"formula": "Sr3Rh6Bi5", "space_group": "Pmmn", "property": "relaxed structure and formation energy", "method": {"name": "r²SCAN", "program": "dft", "known_error": "On compounds other than oxides and halides in our tests, it missed measured formation enthalpies by 0.06 eV per atom and volumes by 1.6% on average. Its competing phases and elements may have used any of our builds. Put on one zero, their energies agreed within 0.13 meV per atom in nine of ten, but about one magnetic run in fifty ended in another state."}, "notes": ["A learned potential took the relaxation's first steps, and DFT finished it. No distortion of lower symmetry was looked for, except any that an order of spins or orbitals brings, so the crystal may be unstable against one.", "The values with spin–orbit coupling rest on a further run, with no atom moved. All the others leave it out. In our tests on four compounds of Pb, formation energies lay 0.12 eV per atom below measured enthalpies on average without the coupling, and 0.03 below with it.", "The hull is built from a list of measured and predicted phases of these elements, in the same method. Most of those were relaxed by a learned potential and then loosely by DFT, which in a few left the potential's cell as it was.", "In our tests the cohesive energies of 22 transition metals missed by 0.4 eV per atom on average, and a compound carries its elements' errors in proportion.", "Without spin–orbit coupling, which lowers free atoms of Tl, Pb, Bi and Po, the cohesive energy is too high.", "The states at the Fermi level are averaged over about 0.1 eV.", "A label such as Sr1 counts that element's sites, in the structure's order.", "The formation energy is relative to fcc Sr (ferromagnetic in r²SCAN, unlike the real metal; the moments lower that metal by about 8 meV per Sr atom), fcc Rh and rhombohedral Bi.", "Our list of phases has no other structure of this formula, so none was compared."], "structure": {"origin_choice": 2, "cell": {"a": 4.391, "b": 13.304, "c": 11.279}, "sites": [["Sr", "2a", 0.25, 0.25, 0.2419], ["Sr", "4e", 0.25, 0.584, 0.2402], ["Rh", "2b", 0.25, 0.75, 0.5034], ["Rh", "2b", 0.25, 0.75, 0.9878], ["Rh", "4e", 0.25, 0.0852, 0.4985], ["Rh", "4e", 0.25, 0.5684, 0.8767], ["Bi", "2a", 0.25, 0.25, 0.6369], ["Bi", "4e", 0.25, 0.1174, 0.9871], ["Bi", "4e", 0.25, 0.5806, 0.6381]], "relaxed_in": "r²SCAN", "before_relaxation": {"source": "a calculated one from the Alexandria database", "space_group": "Pmmn", "origin_choice": 2, "cell": {"a": 4.418, "b": 13.423, "c": 11.323}, "sites": [["Sr", "2a", 0.25, 0.25, 0.2408], ["Sr", "4e", 0.25, 0.5816, 0.2422], ["Rh", "2b", 0.25, 0.75, 0.4989], ["Rh", "2b", 0.25, 0.75, 0.9896], ["Rh", "4e", 0.25, 0.0861, 0.501], ["Rh", "4e", 0.25, 0.5683, 0.8765], ["Bi", "2a", 0.25, 0.25, 0.6435], ["Bi", "4e", 0.25, 0.1178, 0.9848], ["Bi", "4e", 0.25, 0.5824, 0.6367]]}}, "values": {"formation_energy_eV_per_atom": -0.468, "energy_above_hull_meV_per_atom": 25, "cohesive_energy_eV_per_atom": 4.0, "band_gap_eV": 0.0, "states_at_fermi_level_per_eV_per_atom": 0.63, "unenhanced_sommerfeld_coefficient_mJ_per_K2_per_mol_of_atoms": 1.49, "density_g_per_cm3": 9.7, "volume_Å3_per_atom": 23.53, "magnetic_order": "none", "formation_energy_with_spin_orbit_eV_per_atom": -0.425, "band_gap_with_spin_orbit_eV": 0.0, "states_at_fermi_level_with_spin_orbit_per_eV_per_atom": 0.62, "dimensions_of_bonding": 3, "is_polar": false, "nearest_neighbours_Å": {"Rh–Bi": 2.68, "Rh–Rh": 2.72, "Sr–Rh": 3.27, "Sr–Bi": 3.37}, "neighbours": {"Sr1": "6 Bi (2 at 3.37 and 4 at 3.43 Å) and 10 Rh at 3.40 to 3.63 Å", "Sr2": "7 Rh at 3.27 to 3.70 Å and 6 Bi (2 at 3.39, 2 at 3.40 and 2 at 3.41 Å) [1 more Bi at 3.91 Å]", "Rh1 and Rh3": "4 Bi at 2.68 to 2.72 Å, 4 Rh at 3.10 to 3.16 Å and 4 Sr at 3.62 to 3.70 Å", "Rh2": "2 Rh at 2.72 Å, 4 Bi at 2.83 Å and 4 Sr (2 at 3.40 and 2 at 3.60 Å)", "Rh4": "4 Bi (1 at 2.70, 2 at 2.76 and 1 at 2.77 Å), 1 Rh at 2.72 Å and 4 Sr (2 at 3.27 and 2 at 3.53 Å)", "Bi1": "4 Rh (2 at 2.69 and 2 at 2.71 Å) and 4 Sr at 3.41 Å", "Bi2": "5 Rh (2 at 2.76, 1 at 2.77 and 2 at 2.83 Å) and 3 Sr (1 at 3.37 and 2 at 3.40 Å) [1 more Sr at 3.91 Å]", "Bi3": "5 Rh at 2.68 to 2.72 Å and 4 Sr (2 at 3.39 and 2 at 3.43 Å)"}, "shortest_distances_of_other_pairs_Å": {"Bi–Bi": 3.53}, "lowest_mixture_of_other_formulas": [{"formula": "RhBi", "space_group": "P6_3/mmc", "share_of_atoms": 0.393, "formation_energy_eV_per_atom": -0.192, "structure_is_from": "the Materials Project"}, {"formula": "Sr4Bi3", "space_group": "Pbam", "share_of_atoms": 0.375, "formation_energy_eV_per_atom": -1.114, "structure_is_by_analogy": true}, {"formula": "Rh", "share_of_atoms": 0.232}], "energy_above_that_mixture_meV_per_atom": 25}, "notes_on_the_results": {"notes": ["The Sr₄Bi₃ in the mixture lies 25 meV per atom below a measured form, which is in space group I-43d (COD 4344124).", "No lower state came from starting with parallel or opposed spins."]}, "run_times": {"relaxation_and_ground_state": ["The learned potential PET-MAD, first guess at the structure, which DFT may not use (28 atoms): 11 s on 4 vCPUs (Intel Xeon).", "r²SCAN single point (28 atoms, 16 k-points, spin-polarised): 71 s on 4 vCPUs (Intel Xeon).", "r²SCAN single point, 12 runs: from 11 s (28 atoms, 60 k-points, light settings) to 79 s (56 atoms, 24 k-points, spin-polarised, light settings) on 16 vCPUs (Intel Xeon), summing to 7.8 min.", "r²SCAN relaxation, 2 runs (28 atoms): 53 s (72 k-points, 6 steps) and 83 s (144 k-points, 4 steps) on 16 vCPUs (Intel Xeon).", "r²SCAN single point with band energies (28 atoms, 84 k-points, bands at 102 k-points): 1.8 min on 16 vCPUs (Intel Xeon).", "r²SCAN single point with density of states (28 atoms, 32 k-points, 256-point k-mesh for the density of states): 60 s on 16 vCPUs (Intel Xeon).", "r²SCAN+SOC single point with density of states (28 atoms, 32 k-points, 256-point k-mesh for the density of states): 3.3 min on 16 vCPUs (Intel Xeon).", "Together these used 4.4 vCPU-hours."]}}